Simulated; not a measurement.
{"property": "capture of carriers at a defect's level", "host": "β-Si₃N₄", "formula": "Si3N4", "space_group": "P6_3/m", "defect": "Ge on a site of Si next to Ti on a site of Si", "symbol": "Ge_Si–Ti_Si", "level": "(0/-1)", "series": ["Capture at the levels of Ge_Si–Ti_Si in β-Si₃N₄", "Capture at the (0/-1) level of Ge_Si in β-Si₃N₄, alone and with a neighbouring defect", "Capture at the (0/-1) level of Ti_Si in β-Si₃N₄, alone and with a neighbouring defect"], "method": "Every value is calculated by DFT, and not measured, in our plane-wave PAW DFT code. Each is under its method's name: the screened hybrid HSE06; DD-r²SCAN, which is r²SCAN with a share of 1/ε∞ = 0.248 of unscreened exact exchange; the middle-range hybrid HISS; or plain r²SCAN, whose gap is too narrow. The cell has 168 sites, on r²SCAN's lattice, with one mean-value k-point and smooth cutoffs centred on 480 eV (HSE06 and HISS) and 510 eV (DD-r²SCAN and r²SCAN). Each charge's start came from a search of many sites, shapes and spins in r²SCAN and HSE06, on an earlier build. HSE06 relaxed those starts. To find two states that a downhill path joins, one charge's structure is then given the other charge and relaxed. Each method relaxed both states at those spins, and followed each along the line through the minima, with closed shells kept unpolarised. Lower electronic states were searched for at both minima's structures, and not at the other points. The points take a looser SCF tolerance than the default, which moved a test's energy by under 0.2 meV. Where the carrier leaves its orbital on the defect, the difference of the two curves is extended as a straight line. Levels have Kumagai and Oba's correction (Phys. Rev. B 89, 195205), and count from that method's own band edges. The ions beyond the cell are added, as a second vibration that a point charge displaces, to the relaxation energies, Huang–Rhys factors, light, barriers and cross-sections. Cross-sections follow Alkauskas, Yan and Van de Walle (Phys. Rev. B 90, 075202), on each method's anharmonic curves. All take HSE06's electron–phonon coupling with the bands within 26 meV of the edge, uncorrected for the cell's charge, and a point charge's Sommerfeld factor at HSE06's harmonic mean mass. That analysis is by our own code. There is no spin–orbit coupling, dispersion term, vibrational entropy or narrowing of the gap by vibrations.", "lab_check": {"result": "This kind missed most of the marks that were set before it was compared with measurements. Only its levels passed. The figures are HSE06's, mostly for Si, Ge and GaN, and no gate oxide or silicon nitride was checked.", "levels": "Passed in HSE06 and DD-r²SCAN, and missed in the other two. 55 of 57 were found, and missed by 0.13 eV on average (10% of the gap), and by up to 0.67. DD-r²SCAN's missed by 0.13, HISS's by 0.18 and r²SCAN's by 0.28. Differences within a host missed by 0.14 eV, which is 90% of their mean size, though those over 0.2 eV had the right sign in 93% of pairs. The only three in oxides (Ga₂O₃ and ZnO) were all about 0.4 eV too shallow (34 to 71% of their depth). HSE06's gaps of GaN and AlN are 8% too narrow, and the other hybrids' 5 to 16% too wide. Oxides' gaps may be further off.", "relaxation_energies": "Missed. 20 were too large by 0.17 eV on average (53% of the measured mean), as an offset and not a factor, and the other hybrids' were larger still. In GaN about 0.07 eV of that comes from how the measured ones are defined. Changes within a host were good to 28%, and those over 0.1 eV had the right sign in 96% of pairs. Ten phonon energies were 37% too low, largely as they leave out the ions beyond the cell.", "light": "Missed. All 16 energies were too low, by 0.45 eV on average (17%; DD-r²SCAN's missed by 12% and HISS's by 11%) and by up to 1.3 in ZnO, though changes over 0.2 eV within a host all had the right sign. Ten widths in GaN were within 11% on average, but their order was unreliable.", "cross_sections": "Missed badly. 30 of 44 got a value. The 16 that release under three times their relaxation energy were off by a median factor of 10, and by up to 10⁵. The other 14 were off by a median factor of about 6,000, and by up to 10¹⁰ or more, nearly all too low, as were all 7 at attractive centres.", "barriers": "Missed. The cross-sections' own had a value for only 11, which missed by 0.02 eV on average, or as much as their size. Of the 16 classical barriers on the curves, 8 were under 0.1 eV, and the rest were 0.12 to 2.3 eV. So a high barrier or a small cross-section here doesn't show that the real capture is slow."}, "known_error": "A random sample, of 69 levels of 25 defects, was repeated in HSE06 in a cell about twice as large, at one k-point. In gaps over 2 eV the levels moved by 0.3% of the gap on average, the relaxation energies by 1.5% of their mean and the barriers by 5% of theirs. In narrower gaps those were 1.3%, 7% and 27%, the last mostly in a few cases. Cross-sections typically moved under twofold, but at worst by over 10⁵ (in Ge). By the later, fuller set of those repeats, about one in nine distances between the minima, and one in seven Huang–Rhys factors, moved by 10% or more. Searching 26 crossings in all coordinates changed their barriers by about 20% of their mean, and lowered 5 by over 0.1 eV. In a small cell, VASP's HSE06 repeated 172 sums of the two relaxation energies to 0.3% of their mean in the wider gaps, and to 0.5% in the narrower. In one more it ended in another electronic state, and was 55% higher. A barrier that rests on an extended curve is rough. Searching 61 defects again, with three times the random moves, found a lower state at 7 of their 183 stable charges (4%).", "definitions": "Q is the mass-weighted distance along the straight line from the higher charge's minimum (x = 0) to the lower's (x = 1). A charge's relaxation energy is its energy at the other's structure above its own minimum. Its phonon energy is from the cell's curvature along Q about that minimum, and its Huang–Rhys factor counts the phonons in its relaxation. A barrier on the curves is the least classical energy at which the two states meet, with the carrier at its band's edge. Tunnelling or a crossing off the line can make a real activation energy far lower, and a repulsive centre's field adds to it. Marcus's is (released − λ)²/4λ, for the mean relaxation energy λ, where the two are within twofold. A capture is inverted if it releases more than the final charge's relaxation energy. Light's energies are vertical ones, between the level and that band's edge. They're given where they lie in the gap and both charges keep the carrier on the defect, and don't show that it glows. A width is at half height, for a Gaussian. It takes one vibration along the line for all those in the cell, and so is narrower than they would give wherever soft and stiff ones both take part. A cross-section is for direct capture by many phonons alone, into one final structure, and is the coefficient over √(3kT/m), with the density-of-states mass. It leaves out capture through excited or hydrogen-like states, other vibrations, Auger capture and light, so a real one can be far larger. The carrier is taken to be in its band, though many oxides trap holes by themselves. A host's atom between the sites, with an empty site beside it, has sometimes just swung aside by about 1 Å, with its bonds whole. A small v is a vacancy.", "notes_with_values_in_HSE06_unless_they_name_another_method": ["Some of these results are doubtful; see the notes after them."], "band_gap_eV": {"HSE06": 5.77, "DD-r²SCAN": 6.95, "HISS": 6.62, "r²SCAN": 4.99}, "level_above_valence_band_eV": {"HSE06": 3.6, "DD-r²SCAN": 4.02, "HISS": 3.79, "r²SCAN": 3.2}, "distance_between_the_minima_u½Å": {"HSE06": 1.22, "DD-r²SCAN": 1.16, "HISS": 1.11, "r²SCAN": 1.28}, "longest_move_of_an_atom_Å": {"HSE06": 0.12, "DD-r²SCAN": 0.11, "HISS": 0.1, "r²SCAN": 0.13}, "part_of_each_relaxation_energy_from_ions_beyond_the_cell_eV": 0.21, "states": [{"charge": 0, "net_spin_μB": 0, "structure_in_HSE06": "One Ge lies on a 4-fold site of Si, with 4 N at 1.81 to 1.82 Å. One Ti lies on a 4-fold site of Si, with 4 N at 1.86 to 1.88 Å. Those two atoms are 3.17 Å apart.", "relaxation_energy_eV": {"HSE06": 0.78, "DD-r²SCAN": 0.82, "HISS": 0.85, "r²SCAN": 0.74}, "phonon_energy_meV": {"HSE06": 59, "DD-r²SCAN": 63, "HISS": 68, "r²SCAN": 53}, "Huang_Rhys_factor": {"HSE06": 11.0, "DD-r²SCAN": 11.0, "HISS": 11.0, "r²SCAN": 12.0}}, {"charge": -1, "net_spin_μB": 1, "structure_in_HSE06": "One Ge lies on a 4-fold site of Si, with 4 N at 1.78 to 1.83 Å. One Ti lies on a 4-fold site of Si, with 4 N at 1.93 to 1.98 Å. Those two atoms are 3.23 Å apart.", "relaxation_energy_eV": {"HSE06": 0.77, "DD-r²SCAN": 0.81, "HISS": 0.85, "r²SCAN": 0.71}, "phonon_energy_meV": {"HSE06": 56, "DD-r²SCAN": 60, "HISS": 65, "r²SCAN": 51}, "Huang_Rhys_factor": {"HSE06": 12.0, "DD-r²SCAN": 12.0, "HISS": 11.0, "r²SCAN": 12.0}}], "electron_capture": {"reaction": "Ge_Si–Ti_Si(0) + e⁻ → Ge_Si–Ti_Si(-1)", "centre": "neutral", "energy_released_eV": {"HSE06": 2.17, "DD-r²SCAN": 2.93, "HISS": 2.84, "r²SCAN": 1.79}, "Marcus's_barrier_eV": {"HSE06": 0.63, "DD-r²SCAN": 1.37, "HISS": 1.16, "r²SCAN": 0.39}, "emitted_light_eV": {"HSE06": 1.4, "DD-r²SCAN": 2.12, "HISS": 1.99, "r²SCAN": 1.08}, "its_width_at_0_K_eV": {"HSE06": 0.57, "DD-r²SCAN": 0.59, "HISS": 0.62, "r²SCAN": 0.53}, "absorbed_light_that_frees_the_carrier_eV": {"HSE06": 2.95, "DD-r²SCAN": 3.75, "HISS": 3.69, "r²SCAN": 2.53}, "direct_multiphonon_cross_section_at_300_K_cm²": {"HSE06": 1.1e-18, "DD-r²SCAN": 1.7e-22, "HISS": 2.6e-21, "r²SCAN": 2.7e-17}, "its_range_among_the_hybrids_in_decades": 3.8, "in_HSE06": {"coupling_eV_per_u½Å": 0.083, "coupling_taken_at": "Ge_Si–Ti_Si(-1)", "Sommerfeld_factor_at_300_K": 1.0, "coefficient_at_300_K_cm³_per_s": 1.6e-11, "cross_section_cm²": {"150 K": 9.3e-19, "450 K": 2.1e-18}, "its_activation_energy_near_300_K_eV": 0.03}}, "hole_capture": {"reaction": "Ge_Si–Ti_Si(-1) + h⁺ → Ge_Si–Ti_Si(0)", "centre": "attractive", "energy_released_eV": {"HSE06": 3.6, "DD-r²SCAN": 4.02, "HISS": 3.79, "r²SCAN": 3.2}, "barrier_on_the_curves_eV": {"HSE06": "over 2.5", "DD-r²SCAN": "over 2.5", "HISS": "over 2.5"}, "Marcus's_barrier_eV": {"HSE06": "over 2.5", "DD-r²SCAN": "over 2.5", "HISS": "over 2.5", "r²SCAN": 2.11}, "emitted_light_eV": {"HSE06": 2.82, "DD-r²SCAN": 3.2, "HISS": 2.94, "r²SCAN": 2.46}, "its_width_at_0_K_eV": {"HSE06": 0.57, "DD-r²SCAN": 0.59, "HISS": 0.62, "r²SCAN": 0.55}, "absorbed_light_that_frees_the_carrier_eV": {"HSE06": 4.36, "DD-r²SCAN": 4.83, "HISS": 4.64, "r²SCAN": 3.91}, "doubts_on_the_cross_section": "In HSE06 the capture releases over three times its relaxation energy, where one vibration gives far too little, and other routes usually take over. An attractive centre often captures much faster through its hydrogen-like states.", "direct_multiphonon_cross_section_at_300_K_cm²": {"HSE06": "under 1e-24", "DD-r²SCAN": "under 1e-24", "HISS": "under 1e-24", "r²SCAN": "under 1e-24"}, "in_HSE06": {"coupling_eV_per_u½Å": 0.017, "coupling_taken_at": "Ge_Si–Ti_Si(0)", "Sommerfeld_factor_at_300_K": 21.0}}, "agreement_between_methods": {"the_level_lies": {"in the gap's upper half": "HSE06, DD-r²SCAN, HISS and r²SCAN"}, "the_lower_barrier_on_the_curves_is": {"the electron's": "HSE06, DD-r²SCAN, HISS and r²SCAN"}, "the_electron's_capture_is": {"inverted": "HSE06, DD-r²SCAN, HISS and r²SCAN"}, "the_hole's_capture_is": {"inverted": "HSE06, DD-r²SCAN, HISS and r²SCAN"}, "range_of_λ_among_the_hybrids_as_percent_of_its_mean": 10}, "atoms_in_HSE06": {"orbital_that_takes_the_carrier": "By Löwdin's projections at x = 0.5 and one k-point, which can make like atoms differ, it has 81% on Ti1 (mostly d), and 1% on the half of the atoms that is furthest from the defect.", "bonds_and_near_distances_that_change_most_Å_from_0_to_-1": ["N8–Ti1 2.925 → 2.795", "N1–Ti1 1.864 → 1.979", "N5–Ti1 1.868 → 1.933", "N6–Ti1 1.871 → 1.927", "N7–Ti1 1.879 → 1.932", "Si1–N6 1.703 → 1.664"], "columns": "atom | place at x = 0, in Å from the defect's middle | move to x = 1, in Å | moments at x = 0 and 1, in μB | Bader charges likewise", "nearest_atoms": ["Ge1 | 0.14 -1.39 -0.74 | -0.01 0.03 0.03 | 0.00 0.00 | 2.26 2.25", "Ti1 | -0.14 1.39 0.74 | -0.04 0.11 -0.01 | 0.00 0.79 | 2.15 1.89", "N1 | 0.09 -0.46 0.81 | -0.04 0.00 0.00 | 0.00 0.02 | -1.89 -1.98", "N2 | 1.57 -2.50 -0.73 | -0.01 0.00 -0.01 | 0.00 0.00 | -2.16 -2.18", "N3 | -1.33 -2.47 -0.73 | 0.01 -0.01 -0.01 | 0.00 0.00 | -2.18 -2.19", "N4 | 0.09 -0.40 -2.27 | 0.01 -0.01 -0.01 | 0.00 0.00 | -2.16 -2.17", "N5 | 1.63 2.00 0.73 | 0.06 0.04 0.00 | 0.00 0.02 | -2.13 -2.23", "N6 | -1.00 1.80 2.35 | -0.02 0.02 0.09 | 0.00 0.02 | -2.14 -2.25", "N7 | -0.99 1.78 -0.89 | -0.02 0.02 -0.09 | 0.00 0.02 | -2.15 -2.26", "N8 | 0.10 4.31 0.73 | 0.00 -0.02 0.00 | 0.00 0.00 | -2.39 -2.39", "Si1 | -0.10 1.28 3.71 | -0.01 -0.01 0.02 | 0.00 0.01 | 3.19 3.20"]}, "curves_in_HSE06": {"columns": "x | Q in u½Å | the cell's energy in eV above its own minimum, of Ge_Si–Ti_Si(0) | of Ge_Si–Ti_Si(-1). Brackets mark a point that the curve leaves out, as one charge's electrons are changing their state there or before it, and a dash one that wasn't obtained.", "points": ["-1.97 | -2.39 | 2.613 | (4.932)", "-1.47 | -1.78 | 1.411 | 3.425", "-0.98 | -1.19 | 0.610 | 2.206", "-0.49 | -0.59 | 0.147 | 1.242", "0.00 | 0.00 | 0.000 | 0.559", "0.25 | 0.30 | 0.037 | 0.314", "0.50 | 0.61 | 0.147 | 0.139", "0.75 | 0.91 | 0.327 | 0.035", "1.00 | 1.22 | 0.574 | 0.000", "1.50 | 1.83 | 1.265 | 0.138", "2.05 | 2.49 | 2.297 | 0.595", "2.62 | 3.19 | 3.649 | 1.393", "3.23 | 3.93 | 5.382 | 2.592"]}, "host_crystal": {"primitive_cell_Å": ["0.0000 0.0000 -2.9061", "3.8027 -6.5865 0.0000", "-7.6055 0.0000 0.0000"], "supercell_matrix": [[0, 2, 1], [0, 1, -1], [-4, -1, 0]], "nearest_image_Å": 13.2, "means_over_directions_in_r²SCAN": {"optical_permittivity": 4.02, "static_permittivity": 7.75, "mean_longitudinal_optical_phonon_meV": 130}, "masses_of_one_band_and_valley_in_HSE06": {"electron": {"density_of_states": 0.71, "harmonic_mean": 0.47}, "hole": {"density_of_states": 1.0, "harmonic_mean": 0.96}}}, "notes_on_the_results": {"notes_with_values_in_HSE06_unless_they_name_another_method": ["In the search for starts this pair at -1 lay above its separated parts at every Fermi level, so there it isn't bound, and would last only while they can't move."]}, "run_times": ["HSE06 relaxation and search for lower electronic states in our DFT code, 3 runs (168 atoms): 18 to 25 s each on one H100.", "HSE06 in our DFT code: both charges' relaxations, the points of both curves, and the searches for lower electronic states (168 atoms): 164 s on one H100.", "HSE06 relaxation of the perfect supercell, and band edges in the primitive cell, in our DFT code (168 atoms): 27 s on one H200.", "HSE06 electron–phonon couplings with the band edges in our DFT code (168 atoms): 110 s on one H100.", "DD-r²SCAN in our DFT code: both charges' relaxations, the points of both curves, and the searches for lower electronic states (168 atoms): 193 s on one H100.", "DD-r²SCAN relaxation of the perfect supercell, and band edges in the primitive cell, in our DFT code (168 atoms): 17 s on one H200.", "HISS in our DFT code: both charges' relaxations, the points of both curves, and the searches for lower electronic states (168 atoms): 218 s on one H100.", "HISS relaxation of the perfect supercell, and band edges in the primitive cell, in our DFT code (168 atoms): 37 s on one H200.", "r²SCAN in our DFT code: both charges' relaxations, the points of both curves, and the searches for lower electronic states (168 atoms): 601 s on 32 vCPUs (AMD EPYC 9755).", "r²SCAN relaxation of the perfect supercell, and band edges in the primitive cell, in our DFT code (168 atoms): 12 s on 32 vCPUs (AMD EPYC)."]}